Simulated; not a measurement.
{"material": "amorphous Si₇₁Li₂₉ oxide", "nominal_atomic_percent": {"Li": 11.31, "O": 61.01, "Si": 27.68}, "how_its_cells_were_made": "The learned potential PET-MAD-S 1.6 cooled 6 melts of about 100 atoms (starting temperature 4100 to 4400 K) at 110 to 120 K/ps, with its pressure corrected to DFT's, to 45% of their starting temperature, and then to 300 K in a few ps. VASP, in r²SCAN+rVV10 without spin, then relaxed each glass's atoms and volume at 0 K. Springs kept the hot anions from pairing. So fast a quench leaves more disorder than a real glass has, and the composition may really crystallise or unmix.", "cells": 6, "density": {"method": "The volume that VASP's r²SCAN+rVV10 gave after the learned potential's quench.", "known_error": "It was 4% from the measured density (root mean square) in 45 oxide glasses and dense films.", "g_per_cm3": 2.39}, "thermal_conductivity": {"method": "Calculated by the harmonic theory of Allen and Feldman, in r²SCAN+rVV10 without spin, by our plane-wave PAW DFT code. That relaxed each cell's atoms again at its volume, to 0.003 eV/Å, and found its force constants by perturbation theory, at 500 eV and Γ. They were interpolated to 4×4×4 wavevectors, with the long-ranged forces of the Born charges. A mode's diffusivity sums its couplings to the others by the heat flux, and we gave that sum's delta function a Gaussian's standard deviation of 1.4 to 1.5 meV, which is four spacings of the lower half of the modes. The modes have Bose–Einstein statistics, and the structure is frozen at every temperature. Anharmonicity, the long free paths of sound waves, any electrons' heat and a film's interfaces are left out.", "known_error": "It usually reads low, and it failed its check on films. For about 55 bulk oxide glasses at room temperature, it gave a median 0.8 of the measured value, and 0.65 to 1.1 for eight in ten. About a quarter of those were measured as diffusivities, which we multiplied by our own heat capacities. For 19 oxide and nitride films the median was 0.8 too, but that range was 0.5 to 1.6, and it predicted the changes between one laboratory's films no better than assuming none. In–Zn and In–Ga–Zn oxides read 0.45 to 0.75, and no oxide of Hf or Zr could be checked. Other temperatures are nearly unchecked, and the cold values can be much lower still, as Si₃N₄'s was at 100 K.", "numerical_tests": "In tests on three to fourteen oxide cells each, other k-points, a higher cutoff or HSE06 moved the value at 300 K by under 2%. Twice the atoms moved Al₂O₃'s by 2%, and SiO₂'s by −1 ± 8%. VASP's force constants, with our own sum, agreed within 3% in two cells.", "at_300_k_w_per_m_k": 1.0, "its_standard_error_over_the_cells": 0.03, "by_cell_at_300_k_w_per_m_k": {"1": 1.0, "2": 1.06, "3": 1.09, "4": 0.921, "5": 0.973, "6": 0.975}, "thermal_diffusivity_at_300_k_mm2_per_s": 0.5, "by_temperature_w_per_m_k": {"100 K": 0.476, "150 K": 0.678, "200 K": 0.822, "250 K": 0.926, "300 K": 1.0, "400 K": 1.11, "500 K": 1.17, "600 K": 1.22}}, "minimum_thermal_conductivity": {"method": "Cahill and Pohl's formula, for comparison, with the speeds of sound from Voigt's averages of VASP's r²SCAN+rVV10 elastic constants. For those a learned potential proposed how the ions follow a strain.", "known_error": "For about 75 oxides and nitrides, the value at 300 K was a median 1.0 times the measured one, and 0.7 to 1.6 for eight in ten. Such cells' Young's moduli average about a fifth under the measured ones, so the speeds are probably a tenth low.", "longitudinal_and_transverse_speeds_km_per_s": [5.73, 3.46], "at_300_k_w_per_m_k": 1.1, "at_high_temperature_w_per_m_k": 1.3}, "thermodynamics": {"method": "Our harmonic sums over the same r²SCAN+rVV10 modes of our DFT code, at constant volume.", "known_error": "They weren't checked against measurements. They leave out anharmonicity, expansion, the glass transition and the configurational entropy.", "heat_capacity_j_per_g_k": {"100 K": 0.294, "150 K": 0.471, "200 K": 0.619, "250 K": 0.74, "300 K": 0.84, "400 K": 0.989, "500 K": 1.09, "600 K": 1.16}, "vibrational_entropy_at_300_k_j_per_k_and_mole_of_atoms": 14.5, "zero_point_energy_mev_per_atom": 98.7}, "vibrations": {"method": "Our sums over the same harmonic r²SCAN+rVV10 modes and Allen–Feldman diffusivities of our DFT code, with the cells pooled. A participation ratio is 1 where all atoms share a mode's energy equally.", "known_error": "They weren't checked against measurements. In four cells of various glasses, VASP's wavenumbers agreed within about 5 cm⁻¹ (root mean square). So small a cell describes the lowest band poorly, and overstates a localised mode's participation ratio.", "columns": ["per cent of the modes", "their mean diffusivity in mm²/s", "per cent of the conductivity at 300 K", "their mean participation ratio at Γ", "per cent of the infrared intensity at Γ, by the Born charges of every cell"], "by_wavenumber_per_cm": {"0 to 100": [5.5, 0.919, 16.1, 0.47, 0.2], "100 to 200": [12.1, 0.701, 26.3, 0.46, 1.0], "200 to 300": [13.0, 0.548, 20.6, 0.43, 2.8], "300 to 400": [13.6, 0.454, 15.9, 0.47, 5.3], "400 to 500": [12.9, 0.358, 10.4, 0.46, 12.6], "500 to 600": [7.1, 0.281, 3.8, 0.35, 4.9], "600 to 700": [5.2, 0.301, 2.4, 0.33, 3.6], "700 to 800": [6.3, 0.266, 2.0, 0.28, 4.7], "800 to 900": [4.3, 0.145, 0.6, 0.2, 4.5], "900 to 1000": [4.3, 0.088, 0.3, 0.1, 17.4], "1000 to 1100": [8.3, 0.192, 0.9, 0.2, 29.2], "1100 to 1200": [6.3, 0.273, 0.7, 0.19, 11.5], "1200 to 1300": [1.3, 0.284, 0.1, 0.09, 2.2]}}, "dielectric_response": {"method": "Perturbation theory in r²SCAN+rVV10 by our DFT code, on a shifted 2×2×2 mesh, with the ions' part from the harmonic modes at Γ. One soft mode can dominate that part in a cell, so these are medians over every cell.", "known_error": "These weren't themselves checked against measurements. In 356 oxide cells both constants were a median 2% above those of a method in VASP, whose static constant erred by about 25% against measured oxides. That one was 1.6 to 1.8 times too high for five of nine films with much La or Zr, and only 0.4 to 0.6 of the four highest measured constants, those of Nb₂O₅, SrTa₂O₆, LaLuO₃ and a bismuth borate.", "electronic_dielectric_constant": 2.32, "static_dielectric_constant": 5.46, "mean_born_charges_e": {"Li": 1.06, "O": -1.64, "Si": 3.19}}, "run_times": ["r²SCAN+rVV10 relaxation, perturbation theory with a field and Allen–Feldman sums in our DFT code, 6 runs (96 to 102 atoms): 326 to 398 s each on 16 vCPUs (AMD EPYC)."]}